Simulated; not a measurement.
{"formula": "GdRh4B4", "space_group": "P4_2/nmc", "property": "Mössbauer parameters", "of": {"nucleus": "155Gd"}, "method": {"name": "r²SCAN", "program": "dft", "known_error": "In our tests its isomer shifts missed 17 measured ones by 0.02 mm/s on average, of a range of 0.7."}, "notes": ["The parameters are for atoms at rest. Velocities are for the γ ray of 86.5 keV. The coupling is eQVzz, for the ground level's tabulated quadrupole moment Q of +1270 mb (Stone, IAEA, INDC(NDS)-0833, 2021).", "The isomer shift is against a source in SmPd₃, from the density at the nucleus by a straight line that is fitted to the measured shifts of 17 sites. Thirteen of those sites are in closely related silicides, and none is in an oxide. In our tests on three metals, Vzz was 0.4 to 1.6 times the measured one.", "Spin–orbit coupling is left out, which can move the gradients at and beside Gd. In our tests it moved some heavy elements' by next to nothing, and Bi's in Bi₂Se₃ by over half.", "The gradients are those of the magnetic state, whose order, uneven filling of the orbitals or slight distortion can give a site a gradient or an asymmetry that the structure's symmetry forbids.", "The remaining notes are on the crystal's structure and ground state.", "A real form can lie above another if it is made at high pressure or temperature. DFT can also misrank two forms, as r²SCAN puts rutile above anatase, and hcp Co above bcc.", "r²SCAN can choose the wrong magnetic order in a metal."], "caution": "The crystal's structure or ground state is in some doubt; see the notes after the results.", "structure": {"origin_choice": 2, "cell": {"a": 5.318, "c": 7.442}, "sites": [["Gd", "2a", 0.75, 0.25, 0.75], ["Rh", "8g", 0.25, 0.5016, 0.6053], ["B", "8g", 0.25, 0.0803, 0.9008]], "relaxed_in": "r²SCAN", "starting_structure": "a calculated one from the Materials Project"}, "values": {"sites": {"Gd": {"isomer_shift_mm_per_s": 0.51, "quadrupole_coupling_mm_per_s": -5.14, "Vzz_1e21_V_per_m2": -11.7, "asymmetry": 0, "Vzz_axis": "along c"}}}, "ground_state": {"method": "r²SCAN", "program": "dft", "energy_above_hull_meV_per_atom": 25, "magnetic_order": "antiferromagnetic", "kind_of_order_is_decided_in_this_method": false}, "notes_on_the_results": {"notes": ["No hyperfine field is given, since in our tests at Eu and Gd its contact part was 3 to 8 times the whole measured field.", "The remaining notes are on the crystal's structure and ground state.", "Another structure of this formula, one built by analogy with a form of GdIr₄B₄, in space group P4_2/n, lies 23 meV per atom below the crystal.", "The magnetic order is undecided, since the lowest states are too close to rank with confidence."]}, "run_times": {"this_property": ["r²SCAN single point with electric field gradients, 3 runs (18 atoms, spin-polarised): from 1.9 min (490 k-points) to 23 min (864 k-points) on 16 vCPUs (AMD EPYC), summing to 30 min."]}}